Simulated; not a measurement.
{"formula": "C7H6BrNO", "space_group": "P2_12_12_1", "property": "relaxed structure and formation energy", "method": {"name": "r²SCAN+rVV10", "program": "dft", "known_error": "On molecular and organic crystals with hydrogen in our tests, none with a Hubbard U, it put 14 formation energies 0.1 eV per atom below their measured enthalpies, and made volumes 5% too small, on average. Its competing phases and elements may have used any of our builds. Put on one zero, their energies agreed within 0.13 meV per atom in nine of ten, but about one magnetic run in fifty ended in another state."}, "notes": ["The hull is built from a list of measured and predicted phases of these elements, in the same method. Most of those were relaxed by a learned potential and then loosely by DFT, which in a few left the potential's cell as it was.", "The formation energy leaves out zero-point energy, which matters with so much hydrogen.", "The cohesive energy is relative to free atoms, and not to free molecules.", "An organic compound can lie far above the hull and still keep, since its bonds change only over high barriers.", "The groups are judged by their atoms' distances, and leave out bonds to metals.", "A label such as C1 counts that element's sites, in the structure's order.", "The formation energy is relative to graphite, H₂ molecules, O₂ molecules, N₂ molecules and solid Br₂.", "Our list of phases has no other structure of this formula, so none was compared.", "In a crystal of molecules, the gap in r²SCAN+rVV10 was typically 35 to 45% narrower than by G₀W₀ in our tests."], "structure": {"cell": {"a": 4.593, "b": 6.57, "c": 22.486}, "sites": [["C", "4a", 0.0061, 0.2404, 0.345], ["C", "4a", 0.0283, 0.4954, 0.4228], ["C", "4a", 0.0542, 0.9934, 0.8952], ["C", "4a", 0.0955, 0.0649, 0.3164], ["C", "4a", 0.1369, 0.3053, 0.3982], ["C", "4a", 0.1429, 0.8157, 0.9232], ["C", "4a", 0.1834, 0.0492, 0.842], ["H", "4a", -0.0055, 0.0179, 0.2751], ["H", "4a", 0.0263, 0.3224, 0.0081], ["H", "4a", 0.1183, 0.5842, 0.5856], ["H", "4a", 0.0396, 0.7714, 0.9643], ["H", "4a", 0.1689, 0.8299, 0.1742], ["H", "4a", 0.1766, 0.0506, 0.0952], ["O", "4a", 0.1033, 0.4455, 0.9865], ["N", "4a", 0.1367, 0.616, 0.4619], ["Br", "4a", 0.0488, 0.285, 0.8014]], "relaxed_in": "r²SCAN+rVV10", "before_relaxation": {"source": "a measured one from the Crystallography Open Database", "space_group": "P2_12_12_1", "cell": {"a": 4.687, "b": 6.608, "c": 23.111}, "sites": [["C", "4a", 0.0041, 0.2485, 0.3446], ["C", "4a", 0.0099, 0.4956, 0.4229], ["C", "4a", 0.0708, 0.9868, 0.8936], ["C", "4a", 0.0974, 0.0776, 0.3163], ["C", "4a", 0.1269, 0.3097, 0.397], ["C", "4a", 0.1628, 0.8116, 0.9216], ["C", "4a", 0.1912, 0.037, 0.8415], ["H", "4a", 0.0174, 0.0396, 0.2802], ["H", "4a", 0.0654, 0.354, 0.0019], ["H", "4a", 0.0725, 0.5698, 0.5896], ["H", "4a", 0.0813, 0.7747, 0.9577], ["H", "4a", 0.1463, 0.8262, 0.1717], ["H", "4a", 0.1729, 0.0331, 0.0912], ["O", "4a", 0.1253, 0.4458, 0.9833], ["N", "4a", 0.1117, 0.6156, 0.4612], ["Br", "4a", 0.0572, 0.2708, 0.8018]]}}, "values": {"formation_energy_eV_per_atom": -0.027, "energy_above_hull_meV_per_atom": 398, "cohesive_energy_eV_per_atom": 4.85, "band_gap_eV": 3.08, "gap_is_direct": false, "least_direct_gap_eV": 3.24, "density_g_per_cm3": 1.96, "volume_Å3_per_atom": 10.6, "magnetic_order": "none", "covalent_groups_of_non_metals_per_formula_unit": {"C7H6BrNO": 1}, "dimensions_of_bonding": 0, "is_polar": false, "nearest_neighbours_Å": {"H–O": 1.01, "C–H": 1.08, "C–N": 1.28, "C–C": 1.38, "C–Br": 1.9}, "neighbours": {"C1, C3, C4 and C6": "1 H at 1.08 to 1.09 Å and 2 C at 1.38 to 1.40 Å (C–C–C 118 to 122°)", "C2": "1 H at 1.09 Å, 1 N at 1.28 Å and 1 C at 1.45 Å (N–C–C 131°)", "C5": "3 C (2 at 1.40 and 1 at 1.45 Å)", "C7": "2 C at 1.39 Å (122° apart) and 1 Br at 1.90 Å", "H1, H3, H4, H5 and H6": "1 C at 1.08 to 1.09 Å", "H2": "1 O at 1.01 Å, facing 1 N at 1.69 Å (O–H···N 173°)", "O": "1 H at 1.01 Å and 1 N at 1.38 Å", "N": "1 C at 1.28 Å and 1 O at 1.38 Å (C–N–O 115°)", "Br": "1 C at 1.90 Å"}, "lowest_mixture_of_other_formulas": [{"formula": "C", "share_of_atoms": 0.438}, {"formula": "NH4Br", "space_group": "P-43m", "share_of_atoms": 0.375, "formation_energy_eV_per_atom": -0.6, "structure_is_from": "the Materials Project"}, {"formula": "H2O", "space_group": "R-3", "share_of_atoms": 0.188, "formation_energy_eV_per_atom": -1.067, "structure_is_from": "the Materials Project"}], "energy_above_that_mixture_meV_per_atom": 398}, "measured": ["Measured at 173 K: a = 4.687 Å, b = 6.608 Å and c = 23.111 Å (Ward et al., Zeitschrift für Kristallographie - New Crystal Structures 216, 561, 2001; COD 8101088). The relaxed volume is 5.2% smaller. In the measured cell, the relaxed fractional coordinates put every atom but H within 0.13 Å of its measured place, and every H within 0.32 Å. A measured place of H is often rough, above all where it was found with X-rays, which hardly see H and put it too near the atom that it is bonded to."], "notes_on_the_results": {"notes": ["DFT reaches this structure both by itself and after a learned potential has taken the relaxation's first steps. No distortion of lower symmetry was looked for, except any that an order of spins or orbitals brings, so the crystal may be unstable against one.", "Its volume ends 5% smaller than in the measured structure from which it began. The calculation leaves out thermal and zero-point expansion.", "The strongest bonds, judged by their lengths, form separate C₇H₆ONBr groups, and the shortest contact between those is H–N at 1.69 Å. Between atoms other than H it is O–N at 2.69 Å.", "No moments survive from a start with parallel spins.", "The band gap is indirect, from the zone-boundary point k = (0.5, 0, 0) to Γ. The least direct gap lies at Γ. Here k is in the reciprocal axes of the conventional cell."]}, "run_times": {"relaxation_and_ground_state": ["The learned potential PET-MAD, first guess at the structure, which DFT may not use (64 atoms): 17 s on 4 vCPUs (Intel Xeon).", "r²SCAN+rVV10 single point, 2 runs (64 atoms, 18 k-points, spin-polarised): 23 s each on 16 vCPUs (Intel Xeon).", "r²SCAN+rVV10 relaxation, 5 runs (64 atoms): from 7 s (18 k-points, 2 steps) to 31 s (15 k-points, 6 steps) on 16 vCPUs, summing to 96 s.", "r²SCAN+rVV10 single point with band energies, 3 runs (64 atoms, 18 k-points): from 9 s (bands at 12 k-points) to 16 s (bands at 33 k-points) on 16 vCPUs (AMD EPYC), summing to 38 s.", "Together these used 49 vCPU-minutes."]}}